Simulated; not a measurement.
{"formula": "MnIn2AlS6", "space_group": "C2/c", "property": "infrared spectrum", "method": {"name": "r²SCAN, from the harmonic vibrations at Γ and the Born charges, with those charges from Berry phases, and with the electronic permittivity in PBEsol+U (U = 3.9 eV on Mn)", "program": "dft", "known_error": "In our tests of r²SCAN on 200 measured infrared and Raman lines of 41 crystals, half of the frequencies were within 1.6% and nine in ten within 7%, soft ones worst, but no intensity was compared with a measurement; none of those tests was on a magnet."}, "notes": ["By symmetry, the optical modes are 14Ag + 16Bg, seen in Raman spectra alone; and 13Au + 14Bu, seen in infrared spectra alone.", "Only a few kinds of bond are examined in naming a mode's motion, so it may also stretch others.", "The magnetic order has less symmetry than the atoms, and the modes are averaged over its domains, so any splitting that it causes is left out.", "The lines are at their harmonic, transverse frequencies. Stability away from Γ wasn't calculated. Intensities are areas, averaged over directions and for a mole of the formula as it's written. A relative one has the largest as 100, and is null where symmetry forbids the line. Brackets give the direction of the field that is absorbed. Only the main shares of the kinetic energy are given.", "The remaining notes are on the crystal's structure and ground state.", "r²SCAN can choose the wrong magnetic order, or give one to a crystal that really has none."], "caution": "Some of these results are doubtful; see the notes after them.", "values": {"infrared_active_lines": 27, "strongest_line_cm-1": 363, "its_intensity_km_per_mol": 569, "total_intensity_km_per_mol": 5044, "highest_polar_longitudinal_frequency_cm-1": 391, "lines": [{"frequency_cm-1": 50, "symmetry": "Bg", "relative_intensity": null, "raman_active": true, "kinetic_energy": "In 66%, S 28%"}, {"frequency_cm-1": 54, "symmetry": "Bu (⊥ b)", "relative_intensity": 22, "raman_active": false, "kinetic_energy": "S 75%, In 24%"}, {"frequency_cm-1": 63, "symmetry": "Ag", "relative_intensity": null, "raman_active": true, "kinetic_energy": "In 77%, S 23%"}, {"frequency_cm-1": 69, "symmetry": "Bu (⊥ b)", "relative_intensity": 6, "raman_active": false, "kinetic_energy": "In 49%, S 32%, Mn 18%"}, {"frequency_cm-1": 73, "symmetry": "Au (∥ b)", "relative_intensity": 4, "raman_active": false, "kinetic_energy": "S 73%, In 26%"}, {"frequency_cm-1": 82, "symmetry": "Ag", "relative_intensity": null, "raman_active": true, "kinetic_energy": "In 52%, S 41%"}, {"frequency_cm-1": 83, "symmetry": "Bg", "relative_intensity": null, "raman_active": true, "kinetic_energy": "S 51%, In 46%"}, {"frequency_cm-1": 86, "symmetry": "Ag", "relative_intensity": null, "raman_active": true, "kinetic_energy": "In 79%"}, {"frequency_cm-1": 90, "symmetry": "Au (∥ b)", "relative_intensity": 0, "raman_active": false, "kinetic_energy": "In 78%, S 17%"}, {"frequency_cm-1": 92, "symmetry": "Bg", "relative_intensity": null, "raman_active": true, "kinetic_energy": "S 40%, In 34%, Mn 20%"}, {"frequency_cm-1": 96, "symmetry": "Bg", "relative_intensity": null, "raman_active": true, "kinetic_energy": "S 48%, In 44%"}, {"frequency_cm-1": 104, "symmetry": "Bg", "relative_intensity": null, "raman_active": true, "kinetic_energy": "Mn 77%", "motion": "stretches Mn–S"}, {"frequency_cm-1": 109, "symmetry": "Bu (⊥ b)", "relative_intensity": 3, "raman_active": false, "kinetic_energy": "In 45%, S 27%, Mn 25%"}, {"frequency_cm-1": 111, "symmetry": "Ag", "relative_intensity": null, "raman_active": true, "kinetic_energy": "S 67%, In 25%"}, {"frequency_cm-1": 122, "symmetry": "Au (∥ b)", "relative_intensity": 0, "raman_active": false, "kinetic_energy": "In 60%, S 33%"}, {"frequency_cm-1": 122, "symmetry": "Bu (⊥ b)", "relative_intensity": 8, "raman_active": false, "kinetic_energy": "S 61%, In 17%"}, {"frequency_cm-1": 134, "symmetry": "Bg", "relative_intensity": null, "raman_active": true, "kinetic_energy": "S 53%, In 30%"}, {"frequency_cm-1": 146, "symmetry": "Bu (⊥ b)", "relative_intensity": 2, "raman_active": false, "kinetic_energy": "Mn 55%, Al 17%, S 15%"}, {"frequency_cm-1": 151, "symmetry": "Bg", "relative_intensity": null, "raman_active": true, "kinetic_energy": "Mn 32%, S 29%, Al 22%"}, {"frequency_cm-1": 156, "symmetry": "Au (∥ b)", "relative_intensity": 6, "raman_active": false, "kinetic_energy": "S 46%, In 32%, Mn 22%"}, {"frequency_cm-1": 170, "symmetry": "Ag", "relative_intensity": null, "raman_active": true, "kinetic_energy": "S 43%, Mn 34%, In 18%"}, {"frequency_cm-1": 174, "symmetry": "Au (∥ b)", "relative_intensity": 3, "raman_active": false, "kinetic_energy": "S 73%, In 21%"}, {"frequency_cm-1": 177, "symmetry": "Ag", "relative_intensity": null, "raman_active": true, "kinetic_energy": "S 90%"}, {"frequency_cm-1": 197, "symmetry": "Ag", "relative_intensity": null, "raman_active": true, "kinetic_energy": "S 95%"}, {"frequency_cm-1": 198, "symmetry": "Bg", "relative_intensity": null, "raman_active": true, "kinetic_energy": "S 80%", "motion": "stretches Mn–S"}, {"frequency_cm-1": 205, "symmetry": "Bu (⊥ b)", "relative_intensity": 43, "raman_active": false, "kinetic_energy": "S 69%", "motion": "stretches Mn–S"}, {"frequency_cm-1": 209, "symmetry": "Au (∥ b)", "relative_intensity": 0, "raman_active": false, "kinetic_energy": "S 85%"}, {"frequency_cm-1": 225, "symmetry": "Bu (⊥ b)", "relative_intensity": 2, "raman_active": false, "kinetic_energy": "S 81%"}, {"frequency_cm-1": 225, "symmetry": "Ag", "relative_intensity": null, "raman_active": true, "kinetic_energy": "S 62%, Al 19%"}, {"frequency_cm-1": 232, "symmetry": "Bg", "relative_intensity": null, "raman_active": true, "kinetic_energy": "S 84%"}, {"frequency_cm-1": 240, "symmetry": "Bu (⊥ b)", "relative_intensity": 39, "raman_active": false, "kinetic_energy": "S 59%, In 22%, Al 17%"}, {"frequency_cm-1": 255, "symmetry": "Au (∥ b)", "relative_intensity": 3, "raman_active": false, "kinetic_energy": "S 94%"}, {"frequency_cm-1": 258, "symmetry": "Bg", "relative_intensity": null, "raman_active": true, "kinetic_energy": "Al 49%, S 34%", "motion": "stretches Al–S"}, {"frequency_cm-1": 267, "symmetry": "Bu (⊥ b)", "relative_intensity": 92, "raman_active": false, "kinetic_energy": "Al 55%, S 38%", "motion": "stretches Al–S"}, {"frequency_cm-1": 269, "symmetry": "Au (∥ b)", "relative_intensity": 32, "raman_active": false, "kinetic_energy": "Mn 40%, S 39%", "motion": "stretches Mn–S"}, {"frequency_cm-1": 282, "symmetry": "Bg", "relative_intensity": null, "raman_active": true, "kinetic_energy": "S 57%, Al 35%", "motion": "stretches Al–S"}, {"frequency_cm-1": 283, "symmetry": "Ag", "relative_intensity": null, "raman_active": true, "kinetic_energy": "S 63%, Mn 29%", "motion": "stretches Mn–S"}, {"frequency_cm-1": 289, "symmetry": "Bu (⊥ b)", "relative_intensity": 93, "raman_active": false, "kinetic_energy": "S 68%, Mn 21%", "motion": "stretches Mn–S"}, {"frequency_cm-1": 305, "symmetry": "Bg", "relative_intensity": null, "raman_active": true, "kinetic_energy": "S 60%, Mn 34%", "motion": "stretches Mn–S"}, {"frequency_cm-1": 305, "symmetry": "Au (∥ b)", "relative_intensity": 95, "raman_active": false, "kinetic_energy": "S 74%, Al 17%", "motion": "stretches Mn–S"}, {"frequency_cm-1": 314, "symmetry": "Bg", "relative_intensity": null, "raman_active": true, "kinetic_energy": "S 88%"}, {"frequency_cm-1": 321, "symmetry": "Ag", "relative_intensity": null, "raman_active": true, "kinetic_energy": "S 79%"}, {"frequency_cm-1": 328, "symmetry": "Bu (⊥ b)", "relative_intensity": 28, "raman_active": false, "kinetic_energy": "S 78%, Mn 17%", "motion": "stretches Mn–S"}, {"frequency_cm-1": 332, "symmetry": "Au (∥ b)", "relative_intensity": 51, "raman_active": false, "kinetic_energy": "S 76%, Al 18%"}, {"frequency_cm-1": 334, "symmetry": "Bu (⊥ b)", "relative_intensity": 80, "raman_active": false, "kinetic_energy": "S 73%, Al 17%"}, {"frequency_cm-1": 335, "symmetry": "Ag", "relative_intensity": null, "raman_active": true, "kinetic_energy": "S 80%"}, {"frequency_cm-1": 340, "symmetry": "Au (∥ b)", "relative_intensity": 61, "raman_active": false, "kinetic_energy": "S 85%"}, {"frequency_cm-1": 342, "symmetry": "Bg", "relative_intensity": null, "raman_active": true, "kinetic_energy": "S 92%"}, {"frequency_cm-1": 351, "symmetry": "Ag", "relative_intensity": null, "raman_active": true, "kinetic_energy": "S 85%", "motion": "stretches Al–S"}, {"frequency_cm-1": 356, "symmetry": "Ag", "relative_intensity": null, "raman_active": true, "kinetic_energy": "S 66%, Al 26%", "motion": "stretches Al–S"}, {"frequency_cm-1": 358, "symmetry": "Bu (⊥ b)", "relative_intensity": 24, "raman_active": false, "kinetic_energy": "S 77%, Al 17%", "motion": "stretches Al–S"}, {"frequency_cm-1": 359, "symmetry": "Bg", "relative_intensity": null, "raman_active": true, "kinetic_energy": "S 76%, Al 18%", "motion": "stretches Al–S"}, {"frequency_cm-1": 360, "symmetry": "Au (∥ b)", "relative_intensity": 79, "raman_active": false, "kinetic_energy": "S 91%"}, {"frequency_cm-1": 363, "symmetry": "Bu (⊥ b)", "relative_intensity": 100, "raman_active": false, "kinetic_energy": "S 70%, Al 23%", "motion": "stretches Al–S"}, {"frequency_cm-1": 367, "symmetry": "Ag", "relative_intensity": null, "raman_active": true, "kinetic_energy": "S 92%"}, {"frequency_cm-1": 373, "symmetry": "Bg", "relative_intensity": null, "raman_active": true, "kinetic_energy": "S 70%, Al 21%", "motion": "stretches Al–S"}, {"frequency_cm-1": 381, "symmetry": "Au (∥ b)", "relative_intensity": 11, "raman_active": false, "kinetic_energy": "S 76%, Al 19%", "motion": "stretches Al–S"}]}, "structure": {"cell": {"a": 11.94, "b": 10.813, "c": 6.6, "beta": 95.35}, "sites": [["Mn", "4e", 0, 0.0855, 0.25], ["In", "8f", 0.1824, 0.4018, 0.2855], ["Al", "4e", 0, 0.7521, 0.25], ["S", "8f", 0.108, 0.0823, 0.6238], ["S", "8f", 0.1115, 0.2256, 0.0811], ["S", "8f", 0.1297, 0.3946, 0.6373]], "relaxed_in": "r²SCAN", "starting_structure": "a calculated one from the Alexandria database"}, "ground_state": {"method": "r²SCAN", "program": "dft", "energy_above_hull_meV_per_atom": 84, "magnetic_order": "antiferromagnetic"}, "notes_on_the_results": {"notes": ["HSE06 gave no electronic permittivity. One of its runs stopped before its end. So PBEsol stood in for HSE06, with a U of 3.9 eV on Mn. In our tests PBEsol+U's value was 8 to 34% above HSE06's in seven magnets, and 81% in one with a narrow gap, so it doesn't compare well with another crystal's in HSE06.", "The second strongest line, at 305 cm⁻¹, is 95% as strong as the strongest, so a small error could make them change places.", "The Born charges, as means over directions and each element's atoms, are 2.62 for Mn, 3.27 for In, 3.41 for Al and −2.10 for S. A line's dipole needn't follow from the mean Born charges, since their principal values run from 1.82 to 3.12 for Mn and from −3.25 to −0.64 for S.", "The remaining notes are on the crystal's structure and ground state.", "In its magnetic order, a distortion strains the crystal by up to 0.2%, which is averaged out in the structure that is given.", "Without a U, the gap in r²SCAN of a compound with moments on an open d shell can be several times too narrow."]}, "run_times": {"this_property": ["r²SCAN finite-difference Γ-point phonons with their ground state (40 atoms, 48 k-points, spin-polarised): 76 min on 16 vCPUs (Intel Xeon).", "r²SCAN single point with Berry-phase polarisation, 61 runs (40 atoms, 80 k-points, spin-polarised): 59 s to 5.8 min each on 16 vCPUs, summing to 3.3 h.", "HSE06 single point (40 atoms, 12 k-points, spin-polarised): 2.2 min on 16 vCPUs (Intel Xeon).", "HSE06 DFPT permittivity and Born charges with their ground state, unfinished (40 atoms, 12 k-points, spin-polarised): 13 h on 32 vCPUs (Intel Xeon).", "PBEsol+U single point, 3 runs (40 atoms, spin-polarised): from 8 s (12 k-points) to 41 s (48 k-points) on 16 vCPUs, summing to 58 s.", "PBEsol+U search for the lowest filling of the orbitals (40 atoms, 4 k-points, spin-polarised, light settings): 90 s on 4 vCPUs (Intel Xeon).", "PBEsol+U single point with band energies, 3 runs (40 atoms, 48 k-points, spin-polarised): from 33 s (bands at 15 k-points) to 4.5 min (bands at 53 k-points) on 16 vCPUs (Intel Xeon), summing to 7.9 min.", "PBEsol+U DFPT permittivity and Born charges with their ground state (40 atoms, 48 k-points, further k-points of its own for the field's response, spin-polarised): 7.0 min on 16 vCPUs (Intel Xeon).", "Together these used 507 vCPU-hours."]}}